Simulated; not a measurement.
{"series": "The residual resistivity of RuAl (CsCl type) with Pt on sites of Ru", "what_changes": "their number", "about": "These values are gathered from the members' own records, and the series may have further members that aren't given here. A pair of members is compared in the methods that have both. The methods disagree on it if two put it in opposite orders, each by more than any stated margin, and it's otherwise too close to tell if one is within that margin. Signs are counted likewise. A percentage is null where the mean size is within the margin. Agreement between methods doesn't show that they're right.", "quantities": [{"quantity": "the residual resistivity, in µΩ·cm", "methods_and_checks": ["The Kubo–Greenwood formula on plane-wave DFT in VASP, with our own extrapolation from an added scattering rate η to none, in three random supercells of about 200 sites, with their atoms at rest after relaxations by a learned potential and then PBEsol. The cells' scatter leaves a value unsure by several per cent or more, in all the methods alike, so close members' order is unsure. We didn't calculate whether a crystal would hold so much disorder. We compared about 680 of our results with about 3 defects for each 100 sites, in PBEsol, with the dilute limit by another method and program, which they needn't match exactly. In hosts with ample carriers, about 530 defects with no spin gave a median of 0.99 times that limit, with four fifths between 0.78 and 1.22 times, and all between 0.3 and 2.5. Another 70 weak scatterers, whose limit is under 5 µΩ·cm, gave 0.8 to 2.3 times, and 34 that were run with spin 0.2 to 1.9. In semimetals and other hosts with few carriers, 46 gave 0.1 to 3.3 times. That leaves out the cases that we call unresolved and ten whose guests lay in another place, and no larger amount was compared. The functionals share these errors, so their spread is no bound on them. This method narrowly passed its lab check on crystals. r²SCAN (or PBEsol, for three with moments) was off by a factor of 1.32 on average, where our limit for passing is 1.35, against the measured residual resistivities of 21 crystals with 2 to 26% of vacancies or solutes. It gave 0.6 to 1.3 times the measured value, but 3.5 times for one nitride whose perfect crystal is unstable. It put in the right order all ten pairs that differ only in amount, and whose measured values differ by over 20%. None had interstitials or exchanged atoms, and none was of NiAl, TiN, Ru, Mo, Rh or Ir."], "members": [{"member": "2.8 for each 100 of all its sites, which is 6% of its Ru sites", "r²SCAN": 3.9, "PBEsol": 4.1, "LDA": 4.1}, {"member": "11.8 for each 100 of all its sites, which is 24% of its Ru sites", "r²SCAN": 13.6, "PBEsol": 14.0, "LDA": 14.0}], "agreement": {"margin": 2.0, "all methods": {"on_each_member's_sign": {"agree": 2, "disagree": 0}, "on_each_pair's_order": {"agree": 1, "disagree": 0}}, "PBEsol against r²SCAN": {"on_each_member's_sign": {"agree": 2, "disagree": 0}, "on_each_pair's_order": {"agree": 1, "disagree": 0}, "mean_difference": 0.3, "mean_absolute_difference_as_percent_of_the_mean_size": 3.4, "mean_absolute_difference_in_changes_between_members_as_percent_of_their_mean_size": 2.1}, "LDA against r²SCAN": {"on_each_member's_sign": {"agree": 2, "disagree": 0}, "on_each_pair's_order": {"agree": 1, "disagree": 0}, "mean_difference": 0.3, "mean_absolute_difference_as_percent_of_the_mean_size": 3.4, "mean_absolute_difference_in_changes_between_members_as_percent_of_their_mean_size": 2.1}}}]}